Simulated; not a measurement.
{"formula": "Tl2MnInO6", "space_group": "P1", "property": "altermagnetism and spin splitting", "method": {"name": "r²SCAN", "program": "dft", "known_error": "Its classing of a given order agreed with a second analysis for all 137 antiferromagnets in our tests, so it is as sure as the calculated order and structure."}, "notes": ["These values belong to the calculated collinear order, which may well not be the real one, and another order would have others.", "The values leave out spin–orbit coupling.", "The remaining notes are on the crystal's structure and ground state.", "Without a U, r²SCAN can turn an insulating oxide or halide with moments into a metal.", "r²SCAN can give a metal moments that are too large, or that the real one lacks, and can choose the wrong order."], "caution": "The crystal's structure or ground state is in some doubt; see the notes after the results.", "structure": {"cell": {"a": 5.444, "b": 5.528, "c": 5.618, "alpha": 61.73, "beta": 89.94, "gamma": 62.14}, "sites": [["Tl", "1a", 0, 0, 0], ["Tl", "1a", 0.4896, 0.0051, 0.5056], ["Mn", "1a", 0.2723, 0.4549, 0.8346], ["In", "1a", 0.7673, 0.4604, 0.3237], ["O", "1a", 0.0683, 0.3021, 0.1044], ["O", "1a", 0.1527, 0.31, 0.629], ["O", "1a", 0.392, 0.5464, 0.0928], ["O", "1a", 0.5181, 0.5528, 0.6165], ["O", "1a", 0.6463, 0.9481, 0.128], ["O", "1a", 0.8988, 0.9574, 0.6187]], "relaxed_in": "r²SCAN", "starting_structure": "a calculated one from the Alexandria database"}, "values": {"is_altermagnet": false, "largest_spin_moment_within_a_sphere_μB": 3.22}, "ground_state": {"method": "r²SCAN", "program": "dft", "energy_above_hull_meV_per_atom": 92, "magnetic_order": "antiferromagnetic", "kind_of_order_is_decided_in_this_method": false}, "notes_on_the_results": {"notes": ["In the calculated order, spins are parallel out to 5.44 Å, and opposed in all of the Mn–Mn pairs at 5.53 Å and in all at 5.62 Å. The real crystal's pattern can be another.", "It isn't an altermagnet, since a translation takes one spin's atoms to the other's, which makes the two spins' bands the same at every k-point. None of the orders that were searched is one.", "The remaining notes are on the crystal's structure and ground state.", "The magnetic order is undecided, since the lowest states are too close to rank with confidence."]}}